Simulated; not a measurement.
{"formula": "Li5ReO6", "space_group": "C2/m", "property": "point defect", "of": {"defect": "Tb on Li's site", "site": ["Li", "4g", 0, 0.3233, 0]}, "method": {"name": "HSE06 supercell at one k-point, with the atoms held where r²SCAN left them after a search in PBEsol, and corrected for its size, with the 4f electrons of Tb held in the core, as many as Tb³⁺ has", "program": "VASP 6.6.1, with our DFT code for the band gap and the permittivities, and pydefect 0.10.1 for the correction", "known_error": "This sort of defect wasn't checked systematically, but donors' levels deeper than 0.1 eV were 0.3 eV from measured ones on average, and anion vacancies' 0.5 eV; any level at which the 4f shell of Tb gains or loses an electron is missing, and so is any charge that needs one."}, "notes": ["Charges from +2 to 0 were calculated, in a supercell of 96 atoms whose images lie 10.0 Å apart. There, at one mean-value k-point, away from Γ, VASP relaxed twelve defect structures with PBEsol, and then, with r²SCAN, the best at each charge that the defect held. A relaxation stops, often at its first step in the second functional, once it is predicted to gain under 4 meV more in the first or 8 meV in the second, and that gain is counted. One that runs out of steps may have up to 50 meV left. The size correction (after Kumagai and Oba) uses a static permittivity of 18 to 25 by axis. Of three sites it is on the one that is lowest at a charge of +2, by 0.24 and 0.70 eV in PBEsol. Its other charges were started only there, and on another site its levels may differ.", "The remaining notes are on the crystal's structure and ground state.", "The gap in r²SCAN is typically 20 to 30% too narrow, by our tests."], "caution": "Some of these results are doubtful; see the notes after them.", "structure": {"cell": {"a": 5.029, "b": 8.676, "c": 4.997, "beta": 110.03}, "sites": [["Li", "2a", 0, 0, 0], ["Li", "4g", 0, 0.3233, 0], ["Li", "4h", 0, 0.1663, 0.5], ["Re", "2d", 0, 0.5, 0.5], ["O", "4i", 0.2717, 0, 0.7266], ["O", "8j", 0.2304, 0.3468, 0.734]], "relaxed_in": "r²SCAN", "starting_structure": "a measured one from the Crystallography Open Database"}, "values": {"stable_charges": null, "transition_levels": null}, "ground_state": {"method": "r²SCAN", "program": "our DFT code", "energy_above_hull_meV_per_atom": 0, "magnetic_order": "none"}, "notes_on_the_results": {"notes": ["VASP then ran HSE06 on two of the defect's structures and on the perfect cell, with the atoms held. Those are the states that were stable in r²SCAN or might become so, and the hybrid hasn't tested any other charge. The valence-band top is the perfect cell's highest level, moved by r²SCAN's step from its k-point to the true top, and the gap of 3.6 eV is HSE06's by our DFT code. These values leave out spin–orbit coupling, which narrows the ground state's gap by 0.08 eV.", "Its levels in HSE06 aren't settled, since not every run finished soundly.", "Counting from the valence-band top, the study from r²SCAN's energies, in the same gap, has (+2/+1) at 2.49 eV; (+1/0) not settled. That study's energy at a charge of +1 isn't plain r²SCAN's, whose self-interaction tends to spread a carrier. The trapped electron's energy is taken from its orbital, as calculated in the same structure without that carrier.", "These further numbers aren't settled. HSE06 has only a state at a charge of +2, and so no level."]}, "run_times": {"this_property": ["Our DFT code, r²SCAN single point (12 atoms, 100 k-points): 5 s on 4 vCPUs (AMD EPYC).", "Our DFT code, HSE06 single point with band energies (12 atoms, 100 k-points, bands at 6 k-points): 57 s on 16 vCPUs (Intel Xeon).", "Our DFT code, r²SCAN single point with band energies (12 atoms, 6×6×6 k-mesh, bands at 4 k-points): 5 s on 4 vCPUs (AMD EPYC).", "Our DFT code, r²SCAN DFPT Γ-point phonons, permittivity and Born charges with their ground state (12 atoms, 135 k-points, further k-points of its own for the field's response): 17 s on 16 vCPUs (AMD EPYC).", "pydefect, finite-size charge corrections, 14 runs: 2 to 4 s each on 4 vCPUs, summing to 39 s.", "Its runs, timed or not, include those on the perfect crystal, and the semilocal search for the defect's structures."]}}